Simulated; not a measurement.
{"material": "amorphous Ga₄₆Sn₄₄Zn₁₀ oxide", "nominal_atomic_percent": {"Ga": 17.23, "O": 62.55, "Sn": 16.48, "Zn": 3.75}, "how_its_cells_were_made": "The learned potential PET-MAD-S 1.6 cooled 6 melts of about 103 atoms (starting temperature 3200 to 3900 K) at 71 to 85 K/ps, with its pressure corrected to DFT's, to 45% of their starting temperature, and then to 300 K in a few ps. VASP, in r²SCAN+rVV10 without spin, then relaxed each glass's atoms and volume at 0 K. Springs kept the hot anions from pairing. So fast a quench leaves more disorder than a real glass has, and the composition may really crystallise or unmix.", "cell": "Number 3 of 6. One cell's values scatter about the glass's.", "atoms_in_the_cell": {"Ga": 18, "O": 65, "Sn": 17, "Zn": 4}, "structure": {"method": "A learned potential's quench, last relaxed in r²SCAN+rVV10 by our DFT code.", "cubic_cell_side_angstrom": 10.788, "positions_angstrom": {"Ga": [[3.34, 8.98, 7.39], [5.03, 1.87, 0.55], [9.1, 10.72, 5.93], [7.31, 5.87, 3.48], [0.7, 2.68, 5.9], [0.24, 5.74, 7.05], [6.34, 4.91, 0.41], [0.0, 5.06, 4.21], [10.32, 3.27, 8.76], [3.97, 0.96, 8.77], [6.0, 10.19, 10.36], [4.06, 6.45, 1.55], [5.34, 0.64, 3.28], [1.82, 7.72, 9.29], [3.83, 2.46, 5.76], [2.72, 3.83, 8.22], [3.09, 9.59, 0.56], [6.14, 10.55, 7.05]], "O": [[1.54, 8.04, 3.53], [10.69, 0.57, 9.96], [0.53, 3.27, 4.17], [3.64, 7.68, 8.7], [4.02, 2.0, 2.83], [4.18, 10.12, 9.96], [6.98, 1.39, 7.09], [10.63, 1.93, 7.36], [1.37, 4.1, 6.99], [5.93, 1.34, 9.65], [9.78, 5.04, 5.78], [0.23, 10.43, 5.85], [2.14, 0.65, 8.72], [3.89, 6.69, 3.64], [9.24, 7.35, 7.0], [9.27, 10.26, 7.76], [1.25, 6.13, 5.41], [5.88, 5.66, 2.29], [1.32, 3.09, 9.43], [1.54, 9.03, 7.89], [9.12, 8.21, 9.83], [3.52, 4.62, 1.76], [6.76, 6.75, 8.04], [2.22, 1.76, 5.26], [3.77, 4.08, 4.73], [3.99, 5.32, 7.14], [3.53, 8.06, 5.8], [5.92, 3.27, 1.28], [8.72, 2.51, 9.42], [4.32, 10.54, 7.25], [3.21, 4.89, 9.6], [8.95, 1.65, 5.09], [10.77, 4.6, 10.73], [1.54, 8.72, 0.02], [7.22, 3.86, 6.81], [3.55, 2.1, 10.34], [5.32, 9.62, 3.79], [1.48, 2.73, 1.4], [2.45, 10.42, 3.87], [5.25, 1.5, 5.14], [8.54, 10.69, 1.3], [5.45, 0.26, 1.35], [2.29, 0.26, 1.33], [9.51, 4.9, 8.26], [0.62, 5.44, 2.49], [8.95, 5.09, 3.29], [9.11, 9.93, 4.16], [2.29, 6.47, 0.66], [6.8, 8.79, 0.42], [7.4, 9.58, 6.13], [0.75, 6.41, 8.7], [3.97, 8.41, 1.75], [7.64, 7.8, 2.73], [9.23, 2.54, 1.65], [10.47, 8.99, 2.12], [6.61, 9.7, 8.65], [7.19, 6.63, 5.14], [8.11, 5.09, 0.24], [0.17, 0.78, 3.12], [5.2, 6.36, 10.78], [3.95, 2.54, 7.61], [9.81, 6.83, 0.98], [7.04, 1.34, 3.44], [5.95, 4.28, 9.36], [6.55, 4.01, 4.15]], "Sn": [[3.49, 8.7, 3.86], [0.42, 10.76, 7.97], [8.14, 8.54, 8.14], [1.98, 4.46, 0.4], [7.09, 2.45, 5.26], [8.74, 8.61, 1.05], [4.89, 6.05, 8.81], [0.82, 7.37, 1.7], [8.07, 5.71, 6.74], [1.97, 1.67, 3.14], [9.55, 4.56, 1.49], [1.61, 1.39, 10.6], [0.44, 9.74, 3.93], [4.91, 3.9, 3.0], [8.96, 1.02, 2.97], [6.97, 2.79, 8.56], [3.23, 5.96, 5.41]], "Zn": [[9.73, 6.22, 9.79], [5.96, 8.72, 2.13], [7.66, 8.49, 4.56], [9.1, 1.27, 0.05]]}}, "density": {"method": "The volume that VASP's r²SCAN+rVV10 gave after the learned potential's quench.", "known_error": "It was 4% from the measured density (root mean square) in 45 oxide glasses and dense films.", "g_per_cm3": 6.05}, "thermal_conductivity": {"method": "Calculated by the harmonic theory of Allen and Feldman, in r²SCAN+rVV10 without spin, by our plane-wave PAW DFT code. That relaxed the cell's atoms again at its volume, to 0.003 eV/Å, and found its force constants by perturbation theory, at 500 eV and Γ. They were interpolated to 4×4×4 wavevectors, with the long-ranged forces of the Born charges. A mode's diffusivity sums its couplings to the others by the heat flux, and we gave that sum's delta function a Gaussian's standard deviation of 1.1 meV, which is four spacings of the lower half of the modes. The modes have Bose–Einstein statistics, and the structure is frozen at every temperature. Anharmonicity, the long free paths of sound waves, any electrons' heat and a film's interfaces are left out.", "known_error": "It usually reads low, and it failed its check on films. For about 55 bulk oxide glasses at room temperature, it gave a median 0.8 of the measured value, and 0.65 to 1.1 for eight in ten. About a quarter of those were measured as diffusivities, which we multiplied by our own heat capacities. For 19 oxide and nitride films the median was 0.8 too, but that range was 0.5 to 1.6, and it predicted the changes between one laboratory's films no better than assuming none. In–Zn and In–Ga–Zn oxides read 0.45 to 0.75, and no oxide of Hf or Zr could be checked. Other temperatures are nearly unchecked, and the cold values can be much lower still, as Si₃N₄'s was at 100 K.", "at_300_k_w_per_m_k": 0.861, "along_x_y_and_z_at_300_k_w_per_m_k": [0.778, 0.85, 0.954], "by_temperature_w_per_m_k": {"100 K": 0.447, "150 K": 0.61, "200 K": 0.724, "250 K": 0.804, "300 K": 0.861, "400 K": 0.93, "500 K": 0.969, "600 K": 0.992}}, "dielectric_response": {"method": "Perturbation theory in r²SCAN+rVV10 by our DFT code, on a shifted 2×2×2 mesh, with the ions' part from the harmonic modes at Γ. One soft mode can dominate that part in a cell.", "known_error": "These weren't themselves checked against measurements. In 356 oxide cells both constants were a median 2% above those of a method in VASP, whose static constant erred by about 25% against measured oxides. That one was 1.6 to 1.8 times too high for five of nine films with much La or Zr, and only 0.4 to 0.6 of the four highest measured constants, those of Nb₂O₅, SrTa₂O₆, LaLuO₃ and a bismuth borate.", "electronic_dielectric_constant": 4.04, "static_dielectric_constant": 13.8, "mean_born_charges_e": {"Ga": 3.04, "O": -2.05, "Sn": 4.1, "Zn": 2.18}}, "run_times": ["r²SCAN+rVV10 relaxation, perturbation theory with a field and Allen–Feldman sums in our DFT code (104 atoms): 707 s on 16 vCPUs (AMD EPYC)."]}